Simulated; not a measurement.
{"formula": "BaAu6Sn4", "space_group": "P-6", "property": "optical response and colour of a metal", "method": {"name": "r²SCAN", "program": "dft", "known_error": "In our tests on 21 metals, its reflectance near 633 nm missed the measured one by 4 percentage points in the median, but by 19 to 28 in copper, TiN and AuAl₂, and in an earlier test by 38 in VN."}, "notes": ["The spectrum is that of independent particles, without local fields or spin–orbit coupling. The free electrons' damping isn't calculated, but taken as 0.1 eV. The transitions between bands are smeared by 0.1 eV, and their lifetimes, which would smooth peaks and dips, are left out.", "A reflectance is a flat surface's at normal incidence, and the colour is that of its mirror reflection in daylight. They and ε are means over polarisations. The film is free-standing and has that mean ε, and the sunlight is AM1.5G. The sphere is far smaller than the wavelength, and a value for a range is a mean over photon energy.", "r²SCAN puts the filled d bands of Au too high, so any transitions from them begin too low, in a true metal by some tenths of an eV.", "The lowest plasmon is taken as the first energy at which ε₁ rises through zero with an ε₂ under 2, or under 5 if that zero is sharp. The strongest peak of energy loss can lie far higher. Over 8 eV ε₁ often grazes zero, so the plasmon can be many eV wide, and another zero could have counted. Its energy hasn't been tested against measurement."], "values": {"unscreened_plasma_energy_of_free_electrons_eV": 3.71, "least_unscreened_plasma_energy_over_polarisations_eV": 3.0, "polarisation_of_plasmon_and_onset": "along c", "lowest_plasmon_eV": 11.17, "interband_onset_eV": null, "reflectance_percent": {"450 nm": 59, "550 nm": 66, "633 nm": 67, "650 nm": 68}, "permittivity_at_633_nm": {"ε1": -12, "ε2": 19}, "interband_ε2": {"0.5 eV": 120, "0.75 eV": 77, "1 eV": 63, "1.25 eV": 45, "1.5 eV": 33, "2 eV": 19, "3 eV": 11, "5 eV": 4.8}, "plasmonic_quality_−ε1/ε2_at_633_nm": 0.65, "colour_CIELAB": {"L*": 85, "a*": 0, "b*": 6, "C*": 6}, "sunlight_absorbed_by_an_opaque_piece_percent": 30, "daylight_through_a_10_nm_film_percent": 25, "width_of_hyperbolic_range_eV": 0.0, "absorption_of_a_small_sphere_in_water_um2_per_um3": {"400 to 700 nm": 18, "700 to 1350 nm": 3.3}, "mean_interband_ε2_from_800_to_2500_nm": 65}, "structure": {"cell": {"a": 8.052, "c": 4.711}, "sites": [["Ba", "1a", 0, 0, 0], ["Au", "3j", 0.5316, 0.0898, 0], ["Au", "3k", 0.0671, 0.3552, 0.5], ["Sn", "1c", "1/3", "2/3", 0], ["Sn", "3k", 0.3753, 0.3113, 0.5]], "relaxed_in": "r²SCAN", "starting_structure": "a calculated one from the Alexandria database"}, "ground_state": {"method": "r²SCAN", "program": "dft", "energy_above_hull_meV_per_atom": 41, "magnetic_order": "none"}, "notes_on_the_results": {"notes": ["The free electrons' plasma energy is 3.71 eV (3.0 across c and 4.8 along c). The plasmon is given for light polarised along c, where the crystal conducts best. With the transitions between bands, the lowest plasmon lies at 11.17 eV, where that polarisation's ε₁ rises through zero and ε₂, with the free electrons' part, is 1.2.", "For light polarised along c, the ε₂ of the transitions between bands is already over 1 at 0.3 eV, the lowest energy that is looked at, so no onset is given. A clear window, in which it stays under 1 just above the plasmon, is looked for only where the plasmon lies under 5 eV.", "At 633 nm, depending on the polarisation, it reflects 70% across c and 63% along c, a contrast of 7 points.", "The absorption of a small sphere of it in water has no strong, clear peak between 0.5 and 5 eV, but rises to 107 μm² per μm³ by 5 eV. The sphere's plasmon needs ε₁ near −3.5 and a small ε₂.", "From 0.3 eV, the lowest energy that is looked at, to 0.58 eV, ε₁ is negative for one polarisation and positive for another. But to count as hyperbolic it has to be larger in size than ε₂ in both, and no such range is 0.05 eV wide. Within that stretch it comes nearest at 0.35 eV, where ε is 49 + 150i across c and −129 + 132i along c."]}, "run_times": {"this_property": ["r²SCAN single point with independent-particle optics (11 atoms, 324 k-points, 170 bands, k·p interpolation between the k-points): 2.7 min on 4 vCPUs (AMD EPYC)."]}}